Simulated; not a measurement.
{"formula": "MgZr2Au2", "space_group": "P4/mbm", "property": "orbital make-up of the electronic states", "method": {"name": "r²SCAN, with Löwdin's projections of the states", "program": "our DFT code", "known_error": "In our tests on 61 crystals, our DFT code and VASP agreed within 0.05 eV on a centre and 1 point on a share nine times in ten, but another choice of orbitals often changes a share by 10 to 60% of itself, and typically moves a centre by 0.1 eV, or by 0.3 for an early metal's d and 0.7 for a metal's p."}, "notes": ["Our DFT code projects the states on free atoms' orbitals, made orthogonal by Löwdin's method, and our own script averages over energy, so counts and shares are approximate.", "A shell's centre is the mean energy of the middle 80% of its filled states, over all its element's atoms, and its marks are the means around their 10% and 90% points. Its count includes its share of the bonds, so a formally empty shell has one too.", "Energies are from the Fermi level, and states are counted down to −12 eV, or −17 for Zr 4d. A shell may have gaps between its marks, so its centre is a mean and needn't be a level. Weight in a distant band can pull a mark far out, and the centre too.", "Densities of states are of both spins, and are converged to about 5%, except beside narrow peaks and in dips. Those at the Fermi level are averaged over about 0.1 eV, so beside a steep edge they take in its tail.", "The rest of the states lies in shells that aren't named, such as most elements' outer s, or in no orbital, as between the atoms. Most metals' empty p shells aren't projected on, so their neighbours' counts and shares take in part of that weight.", "These states are calculated without spin–orbit coupling, which would split Au 5d."], "values": {"filled_shells": {"Zr 4d": {"electrons_per_atom": 3.2, "centre_eV": -2.18, "lower_mark_eV": -6.0, "upper_mark_eV": -0.3}, "Au 5d": {"electrons_per_atom": 9.5, "centre_eV": -5.59, "lower_mark_eV": -6.5, "upper_mark_eV": -4.6}}, "states_at_the_fermi_level_per_eV_per_atom": 0.62, "mean_states_per_eV_per_atom_in_ranges_from_the_fermi_level": {"−1.5 to 0 eV": 0.71, "−0.3 to 0 eV": 0.62, "0 to 0.3 eV": 0.64, "0 to 1.5 eV": 0.77}, "shares_at_the_fermi_level_percent": {"Zr 4d": 72, "Au 5d": 7, "the rest": 21}, "states_at_the_fermi_level_per_eV_per_atom_of_its_element": {"Zr 4d": 1.12, "Au 5d": 0.1}}, "structure": {"cell": {"a": 7.565, "c": 3.589}, "sites": [["Mg", "2a", 0, 0, 0], ["Zr", "4h", 0.1699, 0.6699, 0.5], ["Au", "4g", 0.3684, 0.8684, 0]], "relaxed_in": "r²SCAN", "starting_structure": "a calculated one from the Alexandria database"}, "ground_state": {"method": "r²SCAN", "program": "our DFT code", "energy_above_hull_meV_per_atom": 17, "magnetic_order": "none"}, "notes_on_the_results": {"notes": ["Within 1.5 eV of the Fermi level the density of states, per eV and atom and averaged over about 0.1 eV, is highest (1.09) at +0.60 eV. It stays above half of that from −1.43 to +0.83 eV. Within 1.5 eV of the Fermi level it is lowest (0.43) at +0.95 eV."]}, "run_times": {"this_property": ["Our DFT code, r²SCAN single point with density of states (10 atoms, 250 k-points, 1,458-point k-mesh for the density of states): 19 s on 16 vCPUs (AMD EPYC)."]}}